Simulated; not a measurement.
{"formula": "La3Rh6Ge5", "space_group": "Pmmn", "property": "plasma frequency and Fermi velocity", "method": {"name": "r²SCAN", "program": "The DFT code and BoltzTraP2 26.3.1", "known_error": "In our tests on 28 metals, its plasma frequencies missed the measured ones by 13% in the median and were mostly too high, most of all in the magnets Fe and FeSn, at 1.7 and 2.6 times the measured."}, "notes": ["BoltzTraP2 interpolated the bands from 500 irreducible k-points. The sums over the Fermi surface are at 300 K, without spin–orbit coupling. The plasma frequency is Drude's, unscreened. All electrons are taken to have one mean free path λ, which isn't calculated. Correlations that make electrons heavier are left out."], "values": {"plasma_frequency_eV": 2.53, "rms_fermi_velocity_1e5_m_per_s": 3.45, "resistivity_times_mean_free_path_1e-16_ohm_m2": 28.2, "lowest_plasma_frequency_eV": 2.08, "highest_plasma_frequency_eV": 3.14, "resistivity_times_mean_free_path_along_best_axis_1e-16_ohm_m2": 19.4, "resistivity_times_mean_free_path_along_worst_axis_1e-16_ohm_m2": 39.6}, "structure": {"origin_choice": 2, "cell": {"a": 4.112, "b": 12.71, "c": 10.2}, "sites": [["La", "2a", 0.25, 0.25, 0.2472], ["La", "4e", 0.25, 0.5946, 0.2405], ["Rh", "2b", 0.25, 0.75, 0.0041], ["Rh", "2b", 0.25, 0.75, 0.5233], ["Rh", "4e", 0.25, 0.08, 0.4897], ["Rh", "4e", 0.25, 0.5482, 0.8974], ["Ge", "2a", 0.25, 0.25, 0.6046], ["Ge", "4e", 0.25, 0.1257, 0.9951], ["Ge", "4e", 0.25, 0.5746, 0.645]], "relaxed_in": "r²SCAN", "starting_structure": "a calculated one from the Alexandria database"}, "ground_state": {"method": "r²SCAN", "program": "dft", "energy_above_hull_meV_per_atom": 35, "magnetic_order": "none"}, "notes_on_the_results": {"notes": ["The plasma frequency is 3.14 eV along a, 2.23 along b and 2.08 along c, with a root mean square of 2.53. On their own k-mesh, these sums have 0.39 states per eV and atom at the Fermi level.", "The resistivity times λ is 19.4 × 10⁻¹⁶ Ω m² along a, 33.7 along b and 39.6 along c, with a harmonic mean of 28.2."]}, "run_times": {"this_property": ["r²SCAN single point with band energies, 7 runs (28 atoms, 84 k-points): from 24 s (bands at 36 k-points) to 3.9 min (bands at 320 k-points) on 16 vCPUs (Intel Xeon), summing to 14 min.", "BoltzTraP2, band interpolation and Boltzmann transport, 4 runs (28 atoms, 13 bands): from 2 s (36 irreducible k-points) to 6 s (500 irreducible k-points) on 4 vCPUs (AMD EPYC), summing to 14 s.", "Together these used 3.6 vCPU-hours."]}}